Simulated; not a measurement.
{"formula": "Sc3Ir2Sn3", "space_group": "P-62m", "property": "Bader charges", "method": {"name": "r²SCAN, with Bader's analysis of the density", "program": "our DFT code", "known_error": "In our tests on over 100 crystals, our DFT code's and VASP's mean charges of an element differed by 0.01 e in the median, and by about 0.3 e at most, in perchlorates, where our DFT code's match a calculation with all the electrons."}, "notes": ["A Bader charge is not an oxidation state: in a salt it's usually smaller, and in an alloy it also counts how the atoms share the space.", "Our own script averages the atoms' charges, and gives any maximum of the density on a bond between two like atoms of a non-metal or metalloid to those atoms.", "Electrons between the atoms, as in an electride, count as an atom's unless the density has a maximum there.", "The values leave out spin–orbit coupling."], "values": {"mean_charges_e": {"Sc": 1.57, "Ir": -1.79, "Sn": -0.37}, "mean_basin_volumes_Å3": {"Sc": 10.6, "Ir": 25.1, "Sn": 25.4}}, "structure": {"cell": {"a": 7.489, "c": 3.259}, "sites": [["Sc", "3f", 0.4069, 0, 0], ["Ir", "2d", "1/3", "2/3", 0.5], ["Sn", "3g", 0.75, 0, 0.5]], "relaxed_in": "r²SCAN", "starting_structure": "a calculated one from the Alexandria database"}, "ground_state": {"method": "r²SCAN", "program": "our DFT code", "energy_above_hull_meV_per_atom": 17, "magnetic_order": "none"}, "run_times": {"this_property": ["Our DFT code, r²SCAN single point with Bader charges (8 atoms, 735 k-points): 27 s on 4 vCPUs (AMD EPYC)."]}}